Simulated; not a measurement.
{"formula": "Mg5Pt", "space_group": "Cmcm", "property": "plasma frequency and Fermi velocity", "method": {"name": "r²SCAN", "program": "The DFT code and BoltzTraP2 26.3.1", "known_error": "In our tests on 28 metals, its plasma frequencies missed the measured ones by 13% in the median and were mostly too high, most of all in the magnets Fe and FeSn, at 1.7 and 2.6 times the measured."}, "notes": ["BoltzTraP2 interpolated the bands from 7222 irreducible k-points. The sums over the Fermi surface are at 300 K, without spin–orbit coupling. The plasma frequency is Drude's, unscreened. All electrons are taken to have one mean free path λ, which isn't calculated. Correlations that make electrons heavier are left out."], "values": {"plasma_frequency_eV": 5.6, "rms_fermi_velocity_1e5_m_per_s": 8.38, "resistivity_times_mean_free_path_1e-16_ohm_m2": 13.9, "lowest_plasma_frequency_eV": 5.21, "highest_plasma_frequency_eV": 6.19, "resistivity_times_mean_free_path_along_best_axis_1e-16_ohm_m2": 11.7, "resistivity_times_mean_free_path_along_worst_axis_1e-16_ohm_m2": 16.0}, "structure": {"cell": {"a": 3.658, "b": 16.846, "c": 8.206}, "sites": [["Mg", "4a", 0, 0, 0], ["Mg", "4c", 0, 0.3738, 0.25], ["Mg", "4c", 0, 0.5806, 0.25], ["Mg", "8f", 0, 0.1864, 0.0538], ["Pt", "4c", 0, 0.7525, 0.25]], "relaxed_in": "r²SCAN", "starting_structure": "a calculated one from the Alexandria database"}, "ground_state": {"method": "r²SCAN", "program": "dft", "energy_above_hull_meV_per_atom": 79, "magnetic_order": "none"}, "notes_on_the_results": {"notes": ["The plasma frequency is 6.19 eV along c, 5.36 along a and 5.21 along b, with a root mean square of 5.60. On their own k-mesh, these sums have 0.36 states per eV and atom at the Fermi level.", "The resistivity times λ is 11.7 × 10⁻¹⁶ Ω m² along c, 14.7 along a and 16.0 along b, with a harmonic mean of 13.9."]}, "run_times": {"this_property": ["r²SCAN single point with band energies, 16 runs (12 atoms, 192 k-points): from 15 s (bands at 71 k-points) to 71 s (bands at 1,444 k-points) on 16 vCPUs (Intel Xeon), summing to 9.2 min.", "BoltzTraP2, band interpolation and Boltzmann transport, 5 runs (12 atoms, 9 bands): from 11 s (71 irreducible k-points) to 54 s (2,620 irreducible k-points) on 4 vCPUs, summing to 1.9 min.", "BoltzTraP2, band interpolation and Boltzmann transport (12 atoms, 9 bands, 7,222 irreducible k-points): 4.8 min on 32 vCPUs (AMD EPYC).", "Together these used 5.1 vCPU-hours."]}}